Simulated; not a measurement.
{"title": "On GaF₃(01-12) at its fivefold site, one Ga atom takes 1 acnac in exchange for the surface's halide", "sort": "ligand exchange", "process": "A model of a step in thermal atomic layer etching. Materials and reagents are varied systematically, so this pair needn't be a known or workable etch.", "surface": "GaF₃(01-12) at its fivefold site. The reacting atom is one of the top Ga atoms, chosen for its low coordination. It starts with 5 F as neighbours, of which no F is terminal.", "notation": "Each energy is that of its equation's right side less the left, so it's negative where energy is released. What isn't in square brackets is a gas. acnac is 4-iminopent-2-en-2-olate.", "series": [{"series": "On fluorides and fluorinated surfaces, a metal atom takes 1 acnac in exchange for the surface's halide", "what_changes": "the surface", "here": "GaF₃(01-12) at its fivefold site"}, {"series": "On GaF₃(01-12) at its fivefold site, one Ga atom takes 1 of an anionic ligand in exchange for the surface's halide", "what_changes": "the ligand", "here": "acnac"}, {"series": "On GaF₃(01-12) at its fivefold site, one Ga atom takes one acnac after another", "what_changes": "their number", "here": 1}], "method": {"slab": "The slab was cut from the crystal, at r²SCAN+rVV10's lattice, as a stoichiometric and nonpolar one whose ending the learned potential PET-MAD chose. Both its sides were relaxed in r²SCAN+rVV10 before its lowest atoms were held. For this record DFT relaxed all but the 56 held atoms of the slab's 192 (Ga₄₈F₁₄₄), in a periodic cell of 14.21 by 14.21 Å at 86° (2.01 nm²) that is 30 Å high.", "dft": "Plane-wave PAW DFT in our DFT code, with a cutoff of 570 eV (around which the plane waves fade out), the Γ point alone, Gaussian smearing of 0.02 eV and a dipole correction. Each gas is one molecule in a box, at the same cutoff. Structures were converged on r²SCAN+rVV10's own forces, to 0.03 eV/Å unless a doubt says otherwise, by our optimiser, in which a learned potential only chooses the next point. Each energy is then a single point with a search for lower electronic states, magnetic ones included. The values in HSE06-D3(BJ), rev-vdW-DF2, RPBE and ωB97M-V are such single points on r²SCAN+rVV10's structures, and not those methods' own minima or saddles. RPBE has no dispersion term, so can put a state that dispersion binds, as it does a large adsorbed molecule, far too high.", "search": "Each changed surface was searched with the potential PET-MAD-S 1.6, learned from r²SCAN without spin, with D3(BJ) added, in 144 to 480 relaxations from random starts, short hot dynamics, ligands placed anew and hops of anions. Only forms in which every ligand is whole and bonded to the reacting atom, and no other metal atom has moved by over 1.6 Å, were counted. Those counts include a deeper search, from new starts and with more moves of anions, for the surface without its Ga atom and 3 F. The vacancy was also searched without the limit on moves. More starts were then made from these states' forms and their relatives' (with other ligands, or more or fewer, on this slab or a like one), and most were first relaxed and ranked with a second learned potential. Such a start led DFT to the given form of [the surface with 1 acnac on its Ga atom and 1 F fewer] and [the surface without its Ga atom and 3 F, with its other metal atoms free to change sites]. This record's counts and times leave out that ranking, and the starts that weren't kept. Molecules' shapes and spins were searched with the learned potential OrbMol-v2. DFT relaxed the lowest one or few of each, and its own lowest is given. A lower form may exist.", "crystal": "The bulk crystal is GaF₃ in the space group R-3c, relaxed in r²SCAN+rVV10, with a 5×5×5 mesh of k-points."}, "known_errors": ["This sort missed our check against the temperatures at which chlorosilanes and TiCl₄ begin to etch fluoride powders, which tests only an order. Over 17 cases, the energy of an atom's whole removal from one flat face in r²SCAN+rVV10 put 28 of 38 like pairs (74%) in the measured order, where the mark was 75% and chance gives 50%. Those cases rest on seven slabs, and no other ligand or sort of surface was tested.", "A search with twice the effort and another seed led DFT to a form of one of the changed surfaces over 0.1 eV lower in 11 of 46 repeated cases (by up to 1.33 eV). Those repeats were made without any deeper search. On halides, slabs with 1.5 to 2.1 times the atoms changed 12 cases' energies by 0.076 eV on average (2.1% of their mean size), and by at most 0.22. VASP, on the same structures and where it found the same total moments, changed 26 cases' energies by 0.035 eV on average (1.3% of their mean size), and by at most 0.18. A finer k-mesh changed 24 cases' energies by 0.007 eV on average (0.2% of their mean size), and by at most 0.08.", "With two or more ligands on the atom, one search alone can miss a far lower form. ", "Molecules and crystals passed our check of the changes between like cases, against measured or tabulated enthalpies, which include the vibrations that these energies lack. r²SCAN+rVV10's mean errors, with their shares of the enthalpies' mean size, were 0.17 eV (5%) for 19 sublimations of halides, 0.10 eV (9%) for 13 gaseous dimers and adducts, 0.31 eV (33%) for 9 gas reactions that each exchange two to four F for Cl (half of it from InF₃ alone) and 0.33 eV (35%) for 4 reactions that form gaseous acetylacetonates. In the first two groups its values mostly lie above the enthalpies. On r²SCAN+rVV10's structures the four shares were 4, 8, 50 and 52% in HSE06-D3(BJ); 11, 10, 39 and 46% in rev-vdW-DF2; 43, 42, 41 and 53% in RPBE; 4, 5, 35 and 24% in ωB97M-V.", "Energies are electronic ones, extrapolated to no smearing, with no zero-point, thermal or entropy terms and no spin–orbit coupling. They hold for this slab and coverage, and the slab's size wasn't varied for this case.", "These are differences between minima. No barrier was calculated, nor any decomposition of the ligands, and each gas is the one written molecule, though some would condense or form larger ones."], "values": [{"quantity": "energy to take up the last ligand from its acid", "definition": "[the starting surface] + Hacnac → [the surface with 1 acnac on its Ga atom and 1 F fewer] + HF", "eV": {"r²SCAN+rVV10": -1.43, "HSE06-D3(BJ)": -1.3, "rev-vdW-DF2": -1.22, "RPBE": -0.04, "ωB97M-V": -1.47}, "agreement": "The 4 methods with dispersion agree on the sign, and span 0.25 eV, or 17% of r²SCAN+rVV10's value. RPBE, without dispersion, has the same sign as r²SCAN+rVV10."}, {"quantity": "energy for the atom to leave with its ligands", "definition": "[the surface with 1 acnac on its Ga atom and 1 F fewer] → [the surface without its Ga atom and 3 F] + GaF₂(acnac)", "eV": {"r²SCAN+rVV10": 5.02, "HSE06-D3(BJ)": 4.38, "rev-vdW-DF2": 3.96, "ωB97M-V": 4.86}}, {"quantity": "energy for the atom to leave as its plain halide", "definition": "[the starting surface] → [the surface without its Ga atom and 3 F] + GaF₃", "eV": {"r²SCAN+rVV10": 4.76, "HSE06-D3(BJ)": 4.23, "rev-vdW-DF2": 3.73, "RPBE": 2.28, "ωB97M-V": 4.55}, "agreement": "The 4 methods with dispersion agree on the sign, and span 1.03 eV, or 22% of r²SCAN+rVV10's value. RPBE, without dispersion, has the same sign as r²SCAN+rVV10."}, {"quantity": "energy of the whole removal from this site", "definition": "[the starting surface] + Hacnac → [the surface without its Ga atom and 3 F] + GaF₂(acnac) + HF", "eV": {"r²SCAN+rVV10": 3.6, "HSE06-D3(BJ)": 3.08, "rev-vdW-DF2": 2.74, "RPBE": 1.49, "ωB97M-V": 3.39}, "agreement": "The 4 methods with dispersion agree on the sign, and span 0.86 eV, or 24% of r²SCAN+rVV10's value. RPBE, without dispersion, has the same sign as r²SCAN+rVV10."}, {"quantity": "energy of the vacancy's healing", "definition": "[the surface without its Ga atom and 3 F] → [the surface without its Ga atom and 3 F, with its other metal atoms free to change sites]", "eV": {"r²SCAN+rVV10": -1.06, "HSE06-D3(BJ)": -1.05, "rev-vdW-DF2": -1.06, "RPBE": -1.36, "ωB97M-V": -1.1}, "agreement": "The 4 methods with dispersion agree on the sign, and span 0.05 eV, or 5% of r²SCAN+rVV10's value. RPBE, without dispersion, has the same sign as r²SCAN+rVV10."}, {"quantity": "energy of the whole removal from the bulk crystal", "definition": "[one Ga atom's share of the bulk crystal] + Hacnac → GaF₂(acnac) + HF", "eV": {"r²SCAN+rVV10": 1.77, "HSE06-D3(BJ)": 1.38, "rev-vdW-DF2": 1.22, "RPBE": 0.35, "ωB97M-V": 1.59}, "agreement": "The 4 methods with dispersion agree on the sign, and span 0.55 eV, or 31% of r²SCAN+rVV10's value. RPBE, without dispersion, has the same sign as r²SCAN+rVV10."}], "notes": ["With 1 acnac, 1 of the surface's own F has gone to a new site, and that state's energy includes this, on which the methods can differ much.", "The energies of leaving and removal are to the vacancy at the atom's own site. Adding the energy of healing gives them once its neighbours have moved."], "states": {"about": "All of these are r²SCAN+rVV10's, unless a key names another method. An atom's number is its place in the cell, and a bonded neighbour is any atom within about 1.3 times the sum of the covalent radii. A slab's gap and edges are those of the whole thin slab at its k-points, surface states and underside included, so they aren't the material's own. Where a molecule has no bound empty level, its LUMO is a state of its box. The dipole is the whole cell's, and is positive where its positive end is on top. Numbers differ from state to state. Positions are those of the reacting atom, its ligands and their bonded neighbours, or of the atoms around a vacancy, with the vacuum along +z.", "each": [{"state": "the starting surface", "formula": "Ga₄₈F₁₄₄", "bonded_neighbours_Å": {"Ga44": "F173 1.83, F96 1.84, F172 1.84, F171 1.85, F175 1.85"}, "bonds_that_tie_it_to_the_surface_Å": {"Ga44": [1.83, 1.84, 1.84, 1.85, 1.85]}, "bader_charges_e": {"Ga44": 2.23}, "gap_eV": {"r²SCAN+rVV10": 4.49, "HSE06-D3(BJ)": 6.03}, "band_edges_from_the_vacuum_eV": {"r²SCAN+rVV10": {"highest_filled": -10.25, "lowest_empty": -5.76}, "HSE06-D3(BJ)": {"highest_filled": -11.43, "lowest_empty": -5.4}}, "dipole_e_Å": 0.0, "positions_Å": "Ga44 1.17 7.77 14.68; F96 -0.48 7.32 15.37; F171 2.97 8.10 14.45; F172 1.01 9.45 15.44; F173 0.60 8.18 12.99; F175 1.55 5.98 14.48"}, {"state": "the surface with 1 acnac on its Ga atom and 1 F fewer", "formula": "Ga₄₈C₅H₈NOF₁₄₃", "other_starts_relaxed_by_dft_lie_higher_by_eV": [0.1, 0.15, 0.15, 0.22], "bonded_neighbours_Å": {"Ga44": "F172 1.83, F174 1.84, F96 1.86, F171 1.87, O192 1.93"}, "bonds_that_tie_it_to_the_surface_Å": {"Ga44": [1.83, 1.84, 1.86, 1.87]}, "ligands'_bonds_to_metal_atoms_Å": ["acnac: O192–Ga44 1.93, O192–Ga48 2.07, N198–Ga48 1.90"], "rise_from_its_starting_place_Å": 0.0, "bader_charges_e": {"Ga44": 2.17, "O192": -1.23, "N198": -1.38, "sum over the ligands": -0.38}, "gap_eV": {"r²SCAN+rVV10": 3.03, "HSE06-D3(BJ)": 3.92}, "band_edges_from_the_vacuum_eV": {"r²SCAN+rVV10": {"highest_filled": -7.53, "lowest_empty": -4.5}, "HSE06-D3(BJ)": {"highest_filled": -8.05, "lowest_empty": -4.12}}, "dipole_e_Å": 1.4, "positions_Å": "Ga44 1.21 7.79 14.68; Ga48 1.51 11.29 15.11; F96 -0.50 7.32 15.26; F171 3.01 8.14 14.32; F172 0.60 8.20 13.01; F174 1.58 6.00 14.46; O192 1.18 9.37 15.79; C193 1.35 9.05 17.11; C194 1.46 7.60 17.39; C195 1.39 9.97 18.11; C196 1.34 11.38 18.00; C197 1.39 12.18 19.26; N198 1.27 12.00 16.86; H199 0.49 7.10 17.33; H200 2.17 7.11 16.71; H201 1.87 7.43 18.38; H202 1.50 9.56 19.10; H203 2.29 11.93 19.81; H204 1.38 13.25 19.06; H205 0.54 11.92 19.89; H206 1.39 13.02 16.91"}, {"state": "Hacnac", "formula": "C₅H₉NO", "bonded_neighbours_Å": {"H1": "N8 1.02"}, "bader_charges_e": {"H1": 0.51, "O2": -1.21, "N8": -1.28}}, {"state": "HF", "formula": "HF", "bonded_neighbours_Å": {"H1": "F2 0.92"}, "bader_charges_e": {"H1": 0.72, "F2": -0.72}}, {"state": "the surface without its Ga atom and 3 F", "formula": "Ga₄₇F₁₄₁", "other_starts_relaxed_by_dft_lie_higher_by_eV": [0.08, 0.1, 0.12, 0.19], "bonded_neighbours_Å": {"F170": "Ga40 1.77", "F172": "Ga44 1.72", "F95": "Ga15 1.73", "Ga47": "F180 1.72, F158 1.84, F173 1.89, F166 1.92, F76 1.93", "Ga44": "F172 1.72, F168 1.85, F169 1.89, F98 1.91, F171 1.92", "Ga45": "F179 1.72, F140 1.83, F127 1.86, F148 1.94, F167 1.97", "Ga31": "F174 1.86, F138 1.87, F141 1.90, F139 1.91, F137 1.92, F140 1.94"}, "gap_eV": {"r²SCAN+rVV10": 4.33, "HSE06-D3(BJ)": 5.87}, "dipole_e_Å": 0.64, "positions_Å": "Ga31 8.52 7.81 14.83; Ga44 1.09 4.17 14.93; Ga45 5.00 7.67 15.12; Ga47 1.45 11.27 14.92; F95 12.64 7.85 16.36; F170 0.66 8.26 12.97; F172 1.39 5.84 15.25"}, {"state": "GaF₂(acnac)", "formula": "GaC₅H₈NOF₂", "bonded_neighbours_Å": {"Ga1": "F3 1.75, F2 1.75, O4 1.87, N10 1.91"}, "bader_charges_e": {"Ga1": 2.03, "F2": -0.75, "F3": -0.75, "O4": -1.23, "N10": -1.32}, "homo_lumo_gap_eV": {"r²SCAN+rVV10": 3.77, "HSE06-D3(BJ)": 4.59}, "positions_Å": "Ga1 8.08 9.48 7.44; F2 6.49 9.05 6.84; F3 9.20 9.95 6.18; O4 7.95 10.82 8.73; C5 8.30 10.67 9.96; C6 8.10 11.89 10.80; C7 8.81 9.51 10.52; C8 9.05 8.30 9.85; C9 9.61 7.16 10.65; N10 8.80 8.11 8.57; H11 8.39 11.73 11.84; H12 7.05 12.19 10.76; H13 8.68 12.71 10.38; H14 9.06 9.54 11.57; H15 8.90 6.87 11.42; H16 9.83 6.29 10.03; H17 10.52 7.47 11.16; H18 9.03 7.19 8.22"}, {"state": "GaF₃", "formula": "GaF₃", "bonded_neighbours_Å": {"Ga1": "F4 1.72, F2 1.72, F3 1.72"}, "bader_charges_e": {"Ga1": 2.07, "F4": -0.69}}, {"state": "the surface without its Ga atom and 3 F, with its other metal atoms free to change sites", "formula": "Ga₄₇F₁₄₁", "other_starts_relaxed_by_dft_lie_higher_by_eV": [0.74, 0.94, 0.95, 1.15, 1.26], "bonded_neighbours_Å": {"F172": "Ga45 1.95, Ga44 1.96", "Ga45": "F95 1.85, F170 1.86, F169 1.90, F172 1.95, F97 1.98, F96 1.99", "F169": "Ga45 1.90, Ga47 1.97", "F170": "Ga45 1.86, Ga40 1.89", "F95": "Ga45 1.85, Ga15 1.92", "Ga15": "F174 1.71, F179 1.89, F99 1.90, F177 1.91, F95 1.92", "Ga31": "F139 1.72, F138 1.84, F137 1.90, F166 1.91, F127 2.01", "Ga16": "F102 1.85, F101 1.87, F100 1.89, F177 1.90, F99 1.91, F98 1.93"}, "gap_eV": {"r²SCAN+rVV10": 4.44, "HSE06-D3(BJ)": 5.98}, "dipole_e_Å": 0.3}]}, "run_times": ["r²SCAN+rVV10 relaxation in our DFT code, with the learned potential PET-MAD choosing the steps, 17 runs (188 to 206 atoms): 59 to 785 s each on 16 vCPUs (AMD EPYC, AMD EPYC 9755, Intel Xeon).", "r²SCAN+rVV10 single point in our DFT code, with a search for lower electronic states, 17 runs (188 to 206 atoms): 98 to 667 s each on 16 vCPUs (AMD EPYC, AMD EPYC 9755, Intel Xeon, Intel Xeon 6975P-C).", "search for low forms with the learned potential PET-MAD and D3(BJ), 5 runs (188 to 206 atoms): 2,286 to 4,671 s each on 16 vCPUs (AMD EPYC, Intel Xeon).", "search for low forms with the learned potential PET-MAD and D3(BJ) (192 atoms): 2,441 s on 32 vCPUs (Intel Xeon).", "rev-vdW-DF2 single point in our DFT code, with a search for lower electronic states, 4 runs (188 to 206 atoms): 71 to 247 s each on 16 vCPUs (AMD EPYC, AMD EPYC 9755).", "RPBE single point in our DFT code, with a search for lower electronic states, 4 runs (188 to 206 atoms): 50 to 233 s each on 16 vCPUs (AMD EPYC, AMD EPYC 9755).", "HSE06-D3(BJ) single point in our DFT code, with a search for lower electronic states, 2 runs (188 to 192 atoms): 20 to 21 s each on one H200.", "ωB97M-V single point in our DFT code, with a search for lower electronic states (192 atoms): 58 s on one H200.", "HSE06-D3(BJ) single point in our DFT code, with a search for lower electronic states, 2 runs (188 to 206 atoms): 21 to 25 s each on one H100.", "ωB97M-V single point in our DFT code, with a search for lower electronic states, 3 runs (188 to 206 atoms): 59 to 76 s each on one H100.", "search for a molecule's low forms with the learned potential OrbMol-v2, 4 runs (2 to 18 atoms): 16 to 110 s each on 8 vCPUs (AMD EPYC, Intel Xeon).", "r²SCAN+rVV10 relaxation of a molecule in our DFT code, with the learned potential OrbMol-v2 choosing the steps, 4 runs (2 to 18 atoms): 12 to 87 s each on 16 vCPUs (AMD EPYC, Intel Xeon).", "r²SCAN+rVV10 single point of a molecule in our DFT code, with a search for lower electronic states, 3 runs (2 to 16 atoms): 29 to 53 s each on 8 vCPUs (AMD EPYC).", "rev-vdW-DF2 single point of a molecule in our DFT code, with a search for lower electronic states, 3 runs (2 to 16 atoms): 18 to 33 s each on 8 vCPUs (AMD EPYC).", "RPBE single point of a molecule in our DFT code, with a search for lower electronic states, 3 runs (2 to 16 atoms): 9 to 18 s each on 8 vCPUs (AMD EPYC).", "HSE06-D3(BJ) single point of a molecule in our DFT code, with a search for lower electronic states (16 atoms): 19 s on one H200.", "ωB97M-V single point of a molecule in our DFT code, with a search for lower electronic states (16 atoms): 20 s on one H200.", "HSE06-D3(BJ) single point of a molecule in our DFT code, with a search for lower electronic states, 2 runs (2 to 4 atoms): 19 to 23 s each on 8 vCPUs (AMD EPYC).", "ωB97M-V single point of a molecule in our DFT code, with a search for lower electronic states, 2 runs (2 to 4 atoms): 61 to 66 s each on 8 vCPUs (AMD EPYC).", "r²SCAN+rVV10 single point of a molecule in our DFT code, with a search for lower electronic states (18 atoms): 44 s on 16 vCPUs (AMD EPYC).", "rev-vdW-DF2 single point of a molecule in our DFT code, with a search for lower electronic states (18 atoms): 46 s on 16 vCPUs (AMD EPYC).", "RPBE single point of a molecule in our DFT code, with a search for lower electronic states (18 atoms): 33 s on 16 vCPUs (AMD EPYC).", "HSE06-D3(BJ) single point of a molecule in our DFT code, with a search for lower electronic states (18 atoms): 12 s on one H100.", "ωB97M-V single point of a molecule in our DFT code, with a search for lower electronic states (18 atoms): 23 s on one H100.", "r²SCAN+rVV10 single point of the bulk crystal in our DFT code, with a search for lower electronic states (8 atoms): 5 s on 16 vCPUs (AMD EPYC).", "rev-vdW-DF2 single point of the bulk crystal in our DFT code, with a search for lower electronic states (8 atoms): 5 s on 16 vCPUs (AMD EPYC).", "RPBE single point of the bulk crystal in our DFT code, with a search for lower electronic states (8 atoms): 4 s on 16 vCPUs (AMD EPYC).", "HSE06-D3(BJ) single point of the bulk crystal in our DFT code, with a search for lower electronic states (8 atoms): 56 s on 16 vCPUs (AMD EPYC).", "ωB97M-V single point of the bulk crystal in our DFT code, with a search for lower electronic states (8 atoms): 18 s on one H200."]}